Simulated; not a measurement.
{"material": "amorphous Hf₅₂Al₄₈ oxide", "family": "amorphous high-κ oxides", "design": {"base": "Hf", "second": "Al", "second_percent": 48, "third": null, "third_percent": 0, "fourth": null, "fourth_percent": 0, "nitrogen": 0}, "nominal_atomic_percent": {"Al": 17.39, "Hf": 18.84, "O": 63.77}, "method": "One cell of this glass, which learned potentials quenched from the melt and DFT then relaxed. One cell's values scatter about the glass's. Springs kept the hot anions from pairing. So fast a quench leaves more disorder than a real glass has, and the composition may really crystallise or unmix. VASP then calculated the cells in r²SCAN+rVV10 at one k-point, without spin. A learned potential proposes how the ions follow a strain or a field, and directions in which it slides are pinned. That can leave one cell's modulus a fifth too high. The moduli are Voigt's averages, an upper bound. Neighbours are counted within 1.32 times the cation's usual distance to its three nearest anions, and their means are over the cations. The mean bond length averages each kind of bond's median. The formation energy is from the elements' crystals and molecules, with no correction. The electrons' responses are plain r²SCAN's. The spectrum is of independent electrons on a finer mesh, with the empty bands raised by HSE06's shift. Tauc's line is fitted where α is 30,000 to 200,000 per cm, and no gap is given where it ends well below the cells' lowest transitions. The index is at 633 nm, from ε∞ in a finite field, with that spectrum's dispersion.", "check_against_measurements": {"summary": "Against measurements on dense films and bulk glasses of oxides and oxynitrides, this method's mean error, and its root-mean-square error in a change, were: density 1% low and 5% (45 cases); Young's modulus 18% low and 21% (29 cases); index 1% high and 3% (34 cases); dielectric constant κ 3% low and 37% (76 cases); Tauc gap 13% low and 23% (31 cases, and 1 with no value). Over amorphous materials of all sorts, they were 1% high and 2% for 50 bond lengths, and 1% high and 13% for 53 coordination numbers. No formation energy or thermal conductivity was compared.", "properties": {"density": {"bar": "met", "least_change_taken_as_resolved": "12%"}, "Young's modulus": {"bar": "missed, with an error in a change of 21% (23% among films), against a bar of 11% and 64% for predicting no change", "least_change_taken_as_resolved": "26%"}, "refractive index": {"bar": "missed, with an error in a change of 4.1% among films, against a bar of 3.5% and 19% for predicting no change", "least_change_taken_as_resolved": "7%"}, "dielectric constant κ": {"bar": "missed, with an error in a change of 37% (45% among films), against a bar of 15% and 90% for predicting no change", "least_change_taken_as_resolved": "57%"}, "Tauc gap": {"bar": "missed, with an error in a change of 23%, against a bar of 9% and 39% for predicting no change", "least_change_taken_as_resolved": "26%"}, "mean bond length": {"bar": "missed, with an error in a change of 2.7% among films, against a bar of 2% and 22% for predicting no change", "least_change_taken_as_resolved": "4%"}, "mean coordination number": {"bar": "missed, with an error in a change of 13% (15% among films), against a bar of 10% and 69% for predicting no change", "least_change_taken_as_resolved": "17%"}}}, "atoms_in_the_cell": {"Al": 16, "Hf": 19, "O": 62}, "density_g_per_cm3": 6.912, "youngs_modulus_gpa": 135.627, "mean_coordination": 5.371, "mean_bond_length_angstrom": 1.982, "formation_energy_ev_per_atom": -3.503, "static_dielectric_constant": 13.637, "refractive_index": 1.916, "tauc_gap_ev": 5.723, "bulk_modulus_gpa": 121.117, "shear_modulus_gpa": 51.633, "electronic_dielectric_constant": 3.583, "hse06_gap_between_levels_at_gamma_ev": 5.364, "failures": [], "structure_from_the_learned_potential": {"cubic_cell_side_angstrom": 10.534, "positions_angstrom": {"Al": [[8.357, 1.068, 5.488], [10.511, 6.206, 8.043], [1.119, 2.698, 1.654], [4.432, 1.46, 9.863], [6.038, 3.037, 4.29], [5.591, 8.469, 1.057], [2.58, 7.577, 1.727], [9.371, 1.059, 2.402], [3.308, 9.036, 9.673], [0.48, 4.36, 5.635], [1.499, 10.135, 1.707], [4.598, 7.598, 3.833], [6.606, 6.531, 5.726], [8.518, 8.794, 5.156], [2.674, 6.548, 7.776], [3.802, 1.564, 2.538]], "Hf": [[2.913, 10.372, 7.065], [8.375, 3.569, 6.936], [0.941, 1.277, 9.221], [9.415, 4.224, 3.297], [0.785, 5.421, 0.252], [5.745, 5.056, 8.206], [6.019, 8.341, 7.988], [9.571, 9.613, 7.929], [9.568, 8.108, 2.51], [6.094, 1.145, 7.178], [7.695, 0.007, 10.401], [6.369, 10.344, 3.603], [3.451, 3.107, 7.127], [8.761, 3.47, 10.292], [3.795, 4.088, 0.59], [8.334, 6.86, 10.316], [1.408, 7.722, 4.869], [6.656, 5.523, 2.339], [3.117, 4.574, 3.95]], "O": [[9.609, 0.265, 9.539], [10.275, 10.069, 2.216], [10.044, 4.859, 7.015], [4.616, 3.873, 4.96], [6.931, 6.71, 8.918], [1.949, 1.723, 7.463], [7.161, 5.048, 6.404], [3.591, 2.859, 9.222], [4.418, 2.112, 0.963], [0.998, 10.056, 8.079], [8.613, 6.084, 3.042], [7.543, 3.853, 8.781], [5.301, 1.61, 3.493], [10.16, 4.043, 1.34], [6.264, 10.059, 1.473], [1.311, 8.162, 2.803], [8.448, 1.659, 0.911], [5.021, 9.161, 4.314], [9.595, 3.291, 5.188], [2.189, 9.337, 5.548], [7.53, 7.912, 6.279], [9.643, 7.691, 8.443], [2.498, 5.9, 1.291], [9.97, 7.906, 4.586], [4.958, 9.919, 7.43], [5.3, 6.804, 6.898], [2.145, 3.866, 5.665], [7.548, 9.57, 8.553], [6.898, 10.513, 5.614], [1.3, 6.648, 6.607], [10.196, 6.915, 1.015], [3.675, 5.116, 7.651], [4.286, 7.849, 2.091], [10.256, 2.821, 9.144], [7.89, 8.883, 3.501], [2.633, 2.995, 2.705], [9.406, 10.115, 5.937], [5.015, 8.601, 9.944], [4.172, 1.351, 6.314], [5.979, 6.528, 4.09], [3.145, 6.651, 4.255], [0.626, 5.132, 4.025], [3.109, 8.211, 8.147], [2.876, 0.144, 2.588], [4.721, 4.691, 2.388], [3.229, 0.23, 9.353], [6.091, 1.048, 9.37], [6.712, 7.167, 1.189], [7.744, 4.973, 0.705], [8.496, 8.79, 0.568], [5.49, 3.124, 7.539], [1.82, 3.667, 0.311], [8.228, 0.979, 3.696], [7.054, 2.469, 5.593], [9.629, 5.39, 9.539], [5.022, 5.105, 10.057], [1.499, 6.089, 9.037], [10.475, 2.295, 2.913], [1.216, 1.141, 0.728], [2.225, 8.841, 0.517], [7.329, 3.821, 3.316], [8.348, 1.521, 7.286]]}}, "structure_relaxed_by_dft": {"cubic_cell_side_angstrom": 10.497, "positions_angstrom": {"Al": [[8.444, 1.194, 5.43], [10.484, 6.163, 7.977], [1.101, 2.697, 1.629], [4.432, 1.463, 9.832], [5.985, 3.045, 4.307], [5.585, 8.441, 1.068], [2.575, 7.532, 1.756], [9.349, 1.025, 2.364], [3.308, 9.011, 9.653], [0.45, 4.126, 5.606], [1.474, 10.093, 1.674], [4.575, 7.593, 3.864], [6.618, 6.517, 5.698], [8.397, 8.93, 5.162], [2.67, 6.546, 7.747], [3.761, 1.562, 2.541]], "Hf": [[2.93, 10.353, 7.039], [8.326, 3.552, 6.989], [0.928, 1.301, 9.168], [9.346, 4.15, 3.272], [0.774, 5.417, 0.244], [5.719, 5.046, 8.191], [6.018, 8.305, 7.943], [9.568, 9.575, 7.878], [9.502, 8.032, 2.561], [6.139, 1.105, 7.144], [7.67, 0.01, 10.326], [6.348, 10.351, 3.567], [3.487, 3.102, 7.071], [8.72, 3.448, 10.272], [3.766, 4.07, 0.571], [8.32, 6.836, 10.267], [1.362, 7.735, 4.88], [6.608, 5.504, 2.329], [3.084, 4.578, 3.929]], "O": [[9.59, 0.269, 9.481], [10.236, 9.999, 2.194], [10.017, 4.803, 6.932], [4.58, 3.892, 4.978], [6.899, 6.681, 8.883], [1.96, 1.747, 7.431], [7.161, 5.039, 6.385], [3.635, 2.88, 9.186], [4.388, 2.099, 0.972], [1.025, 10.033, 8.055], [8.588, 6.036, 3.068], [7.479, 3.869, 8.799], [5.252, 1.632, 3.497], [10.125, 4.014, 1.333], [6.237, 10.045, 1.469], [1.271, 8.059, 2.814], [8.431, 1.645, 0.898], [5.015, 9.163, 4.316], [9.538, 3.027, 5.227], [2.191, 9.331, 5.522], [7.513, 7.908, 6.275], [9.609, 7.648, 8.413], [2.477, 5.844, 1.33], [9.885, 7.95, 4.622], [4.961, 9.879, 7.382], [5.282, 6.786, 6.841], [2.147, 3.821, 5.639], [7.527, 9.575, 8.463], [7.018, 10.434, 5.56], [1.28, 6.673, 6.611], [10.118, 6.871, 1.02], [3.665, 5.109, 7.624], [4.28, 7.814, 2.108], [10.156, 2.817, 9.033], [7.837, 8.867, 3.468], [2.6, 2.997, 2.675], [9.458, 10.171, 5.916], [5.017, 8.586, 9.917], [4.194, 1.345, 6.28], [5.962, 6.52, 4.075], [3.11, 6.643, 4.261], [0.566, 4.98, 4.037], [3.118, 8.203, 8.12], [2.839, 0.135, 2.576], [4.694, 4.653, 2.399], [3.229, 0.241, 9.324], [6.081, 1.059, 9.338], [6.724, 7.153, 1.198], [7.736, 4.947, 0.731], [8.448, 8.771, 0.498], [5.523, 3.112, 7.508], [1.786, 3.635, 0.251], [8.193, 1.005, 3.641], [7.013, 2.447, 5.579], [9.605, 5.345, 9.479], [5.003, 5.14, 10.058], [1.505, 6.076, 9.007], [10.441, 2.263, 2.894], [1.186, 1.137, 0.709], [2.216, 8.789, 0.53], [7.275, 3.805, 3.326], [8.283, 1.512, 7.298]]}}, "run_times": ["melt and quench on the learned potential PET-MAD-S 1.6, 6 runs (97 to 102 atoms): 4,659 to 7,549 s each on 4 vCPUs (AMD EPYC, Intel Xeon).", "r²SCAN+rVV10 relaxation in VASP, 6 runs (97 to 102 atoms): 228 to 527 s each on 16 vCPUs (AMD EPYC, Intel Xeon).", "r²SCAN response to a field in VASP, 4 runs (97 to 102 atoms): 668 to 1,150 s each on 16 vCPUs (AMD EPYC, Intel Xeon).", "r²SCAN+rVV10 force constants in VASP, 4 runs (97 to 102 atoms): 472 to 874 s each on 16 vCPUs (AMD EPYC).", "r²SCAN+rVV10 elastic constants in VASP, 6 runs (97 to 102 atoms): 650 to 1,398 s each on 16 vCPUs (AMD EPYC, Intel Xeon).", "HSE06 levels in VASP, 4 runs (97 to 102 atoms): 147 to 230 s each on 16 vCPUs (AMD EPYC, Intel Xeon).", "r²SCAN optical spectrum in VASP, 4 runs (97 to 102 atoms): 400 to 492 s each on 16 vCPUs (AMD EPYC, Intel Xeon)."]}